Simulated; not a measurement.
{"formula": "C14H13NO7", "space_group": "P2_1", "property": "refractive index and optical absorption", "method": {"name": "r²SCAN+rVV10 by independent particles, moved to HSE06's gap, without excitons, local fields, phonons or spin–orbit coupling", "program": "dft", "known_error": "In our tests on three crystals of molecules or rare-gas atoms the refractive index was 6 to 9% too high, partly because their relaxed cells are denser than the measured ones."}, "notes": ["Local fields, which are strong in a molecule or a molecular ion, would lower the index most along its bonds, and can halve the birefringence, though they hardly changed a carbonate's.", "The onsets rest on HSE06's gap, which is too narrow in such crystals, and leave out excitons, which lower a real edge and so take back much of that error, or reverse it. In our two tests, that gap lay 0.3 and 0.4 eV above the measured edge of absorption.", "The remaining notes are on the crystal's structure and ground state.", "In a crystal of molecules, the gap in r²SCAN+rVV10 was typically 35 to 45% narrower than by G₀W₀ in our tests."], "values": {"refractive_index_at_long_wavelengths": 1.8, "electronic_permittivity": 3.23, "refractive_index_at_589_nm": 1.89, "refractive_index_at_589_nm_by_polarisation": {"at 40° from c": 1.61, "along b": 2.0, "at 28° from a": 2.02}, "birefringence_at_long_wavelengths": 0.327, "birefringence_at_589_nm": 0.413, "abbe_number": 9.6, "onset_of_direct_absorption_at_1_per_μm_eV": 3.45, "onset_above_band_gap_eV": 0.06, "onset_of_direct_absorption_at_10_per_μm_eV": 3.45, "direct_absorption_at_589_nm_per_μm": 0, "efficiency_of_an_ideal_solar_cell_0.5_μm_thick_by_direct_absorption_percent": 1.4}, "structure": {"cell": {"a": 9.062, "b": 6.905, "c": 10.658, "beta": 101.83}, "sites": [["C", "2a", -0.0098, 0, 0.0795], ["C", "2a", 0.1151, 0.2798, 0.5867], ["C", "2a", 0.1325, 0.008, 0.7236], ["C", "2a", 0.1833, 0.7402, 0.8882], ["C", "2a", 0.2444, 0.8537, 0.7878], ["C", "2a", 0.265, 0.0324, 0.3485], ["C", "2a", 0.2997, 0.1916, 0.2816], ["C", "2a", 0.36, 0.8729, 0.3604], ["C", "2a", 0.3974, 0.1223, 0.9118], ["C", "2a", 0.3964, 0.9401, 0.8422], ["C", "2a", 0.4319, 0.1951, 0.2317], ["C", "2a", 0.4675, 0.3715, 0.1703], ["C", "2a", 0.4861, 0.8664, 0.3057], ["C", "2a", 0.4781, 0.5279, 0.7585], ["H", "2a", 0.0155, 0.226, 0.5211], ["H", "2a", 0.0717, 0.0866, 0.0418], ["H", "2a", 0.0459, 0.8808, 0.1368], ["H", "2a", 0.0973, 0.4466, 0.9981], ["H", "2a", 0.0813, 0.3753, 0.6574], ["H", "2a", 0.1657, 0.0296, 0.3899], ["H", "2a", 0.1902, 0.3554, 0.5357], ["H", "2a", 0.2254, 0.3162, 0.2695], ["H", "2a", 0.2532, 0.7549, 0.7095], ["H", "2a", 0.3711, 0.4633, 0.1316], ["H", "2a", 0.3813, 0.5206, 0.8033], ["H", "2a", 0.4439, 0.2383, 0.683], ["H", "2a", 0.5106, 0.1816, 0.952], ["O", "2a", 0.0013, 0.0202, 0.7297], ["O", "2a", 0.0767, 0.6168, 0.8337], ["O", "2a", 0.2016, 0.1206, 0.6513], ["O", "2a", 0.2301, 0.7558, 1.0025], ["O", "2a", 0.2372, 0.7265, 0.5038], ["O", "2a", 0.2833, 0.2074, 0.9246], ["O", "2a", 0.397, 0.5552, 0.4256], ["N", "2a", 0.3292, 0.7066, 0.4346]], "relaxed_in": "r²SCAN+rVV10", "starting_structure": "a measured one from the Crystallography Open Database"}, "ground_state": {"method": "r²SCAN+rVV10", "program": "dft", "energy_above_hull_meV_per_atom": 348, "magnetic_order": "none"}, "notes_on_the_results": {"notes": ["Every transition is moved up by 0.88 eV, which makes the least direct gap 3.45 eV, as in HSE06. The band gap in HSE06 is 3.38 eV, and without phonons nothing is absorbed between the two.", "The transition across r²SCAN+rVV10's least direct gap, at Γ, is weak: its Kane energy 2|p|²/m is 0.37 eV, as a mean over polarisations. The first transition at that point whose mean Kane energy is 1 eV or more lies 0.19 eV higher. But absorption is strong just above that gap, so the transition across the least direct gap doesn't describe the edge.", "The polarisations' onsets lie close together: their spread, from where one reaches 1 per μm to where all do, is 0.05 eV.", "Up to 10 eV, the mean ε₂, smoothed by 0.1 eV, has 8 peaks, of which the lowest in energy and the most prominent are 7.9 at 3.7 eV, 1.5 at 4.8 eV, 2.7 at 6.3 eV and 2.0 at 7.6 eV.", "The remaining notes are on the crystal's structure and ground state.", "Its volume ends 8% smaller and its cell's c ends 8% shorter than in the measured structure from which it began. The calculation leaves out thermal and zero-point expansion."]}, "run_times": {"this_property": ["HSE06 single point with band energies (70 atoms, 18 k-points, bands at 8 k-points): 80 s on 32 vCPUs (Intel Xeon).", "r²SCAN+rVV10 single point with independent-particle optics (70 atoms, 24 k-points, 279 bands, k·p interpolation between the k-points): 89 s on 16 vCPUs (Intel Xeon).", "r²SCAN+rVV10 single point with independent-particle optics (70 atoms, 24 k-points, 1 k-point for the optics, 96 empty bands): 38 s on 16 vCPUs (AMD EPYC).", "Together these used 77 vCPU-minutes."]}}